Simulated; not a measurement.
{"formula": "CaLaCo", "space_group": "C2/m", "property": "electric field gradients and quadrupole couplings", "method": {"name": "r²SCAN+rVV10", "program": "dft", "known_error": "In our tests on 74 crystals, none a known magnet or with a U, 83 quadrupole couplings lay typically 10% from the measured ones, but small ones can be far off, and in four salts with nearly degenerate d orbitals Fe's Mössbauer splittings were mostly 1.6 to 3 times too large."}, "notes": ["The gradients are for atoms at rest. Vzz is the tensor's principal value of largest size. A coupling is the size of eQVzz/h, for the isotope's tabulated quadrupole moment Q (Stone, IAEA, INDC(NDS)-0833, 2021).", "The gradients are those of the magnetic state, whose order, uneven filling of the orbitals or slight distortion can give a site a gradient or an asymmetry that the structure's symmetry forbids. Where it makes a site's atoms differ, the largest is given. An NQR line leaves out the hyperfine field of that order, which would split it.", "The remaining notes are on the crystal's structure and ground state.", "r²SCAN puts the magnetic metals Cr, Fe and Co too low in energy beside many of their compounds, so one that has been made can seem unstable, most of all where that element is among its competing phases.", "r²SCAN+rVV10 can give a metal moments that are too large, or that the real one lacks, and can choose the wrong order."], "caution": "Some of these results are doubtful; see the notes after them.", "values": {"sites": {"Ca": {"Vzz_1e21_V_per_m2": -2.65, "asymmetry": 0.03, "isotope": "43Ca", "quadrupole_coupling_size_MHz": 2.61, "highest_NQR_line_MHz": 0.559}, "La": {"Vzz_1e21_V_per_m2": 8.3, "asymmetry": 0.64, "isotope": "139La", "quadrupole_coupling_size_MHz": 41.3, "highest_NQR_line_MHz": 8.47}, "Co": {"Vzz_1e21_V_per_m2": -4.56, "asymmetry": 0.21, "Vzz_axis": "at 63° to its shortest bond (to Co)", "isotope": "59Co", "quadrupole_coupling_size_MHz": 46.3, "highest_NQR_line_MHz": 9.88}}}, "structure": {"cell": {"a": 14.862, "b": 3.81, "c": 6.351, "beta": 100.25}, "sites": [["Ca", "4i", 0.0852, 0, 0.2806], ["La", "4i", 0.3399, 0, 0.1931], ["Co", "4i", 0.2513, 0, 0.5955]], "relaxed_in": "r²SCAN+rVV10", "starting_structure": "a calculated one from the Alexandria database"}, "ground_state": {"method": "r²SCAN+rVV10", "program": "dft", "energy_above_hull_meV_per_atom": 121, "magnetic_order": "antiferromagnetic"}, "notes_on_the_results": {"notes": ["By Löwdin's projections, Co's d orbitals hold 7.85 electrons, and dxy + dx²−y² − (dxz + dyz)/2 − dz² is −0.12, with z along the axis of Vzz. These counts move charge from anions to cations, so they compare only between sites with like neighbours, and to about 0.03 electron. A positive imbalance makes Vzz more positive, but uneven p orbitals, which aren't counted, often outweigh it.", "At Ca and La, a coarser mesh of k-points may change the gradient by up to a quarter, or by 0.04 × 10²¹ V/m² where it is small.", "The remaining notes are on the crystal's structure and ground state.", "Another structure of this formula, one built by analogy with a form of NaLaCo, in space group P-3m1, lies 89 meV per atom below the crystal."]}, "run_times": {"this_property": ["r²SCAN+rVV10 single point with electric field gradients, 2 runs (12 atoms, spin-polarised): 2.3 min (300 k-points) and 4.1 min (540 k-points) on 16 vCPUs (Intel Xeon).", "r²SCAN+rVV10 single point (12 atoms, 320 k-points, spin-polarised): 2.8 min on 16 vCPUs (Intel Xeon).", "Together these used 2.4 vCPU-hours."]}}